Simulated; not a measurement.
{"formula": "Au5Sb3", "space_group": "P4/mmm", "property": "Mössbauer parameters", "of": {"nucleus": "121Sb"}, "method": {"name": "r²SCAN", "program": "dft", "known_error": "In our tests its isomer shifts missed 16 measured ones by 0.5 mm/s on average, and its quadrupole couplings missed 83 measured ones of various elements, three of them Sb's, by 10% in the median."}, "notes": ["The parameters are for atoms at rest. Velocities are for the γ ray of 37.13 keV. The coupling is eQVzz, for the ground level's tabulated quadrupole moment Q of −543 mb (Stone, IAEA, INDC(NDS)-0833, 2021). A site's number counts its element's sites in the structure's order.", "The isomer shift is against InSb, from the density at the nucleus by a straight line that is fitted to the measured shifts of 16 sites. In our tests that line put InSb itself at +0.47 mm/s, and not at zero. How well it ranks similar crystals hasn't been tested.", "Spin–orbit coupling is left out, which can move the gradients at and beside Au and Sb. In our tests it moved some heavy elements' by next to nothing, and Bi's in Bi₂Se₃ by over half."], "caution": "Some of these results are doubtful; see the notes after them.", "values": {"sites": {"Sb1": {"isomer_shift_mm_per_s": -2.74, "quadrupole_coupling_mm_per_s": 2.75, "Vzz_1e21_V_per_m2": -6.27, "asymmetry": 0, "Vzz_axis": "along c (towards a neighbouring Sb)"}, "Sb2": {"isomer_shift_mm_per_s": -1.27, "quadrupole_coupling_mm_per_s": 2.55, "Vzz_1e21_V_per_m2": -5.82, "asymmetry": 0.76, "Vzz_axis": "at right angles to c"}}, "mean_isomer_shift_mm_per_s": -1.76}, "structure": {"cell": {"a": 7.731, "c": 2.961}, "sites": [["Au", "1a", 0, 0, 0], ["Au", "4k", 0.2347, 0.2347, 0.5], ["Sb", "1d", 0.5, 0.5, 0.5], ["Sb", "2e", 0, 0.5, 0.5]], "relaxed_in": "r²SCAN", "starting_structure": "a calculated one from the Alexandria database"}, "ground_state": {"method": "r²SCAN", "program": "dft", "energy_above_hull_meV_per_atom": 87, "magnetic_order": "none"}, "notes_on_the_results": {"notes": ["At Sb2, a coarser mesh of k-points changes the quadrupole coupling by 0.31 mm/s.", "By Löwdin's projections, Sb1's valence shell holds 1.82 s and 3.24 p electrons, of which the p orbital along the axis of Vzz holds 1.01 electrons, and the two across it 1.11 each on average; Sb2's valence shell holds 1.76 s and 3.40 p electrons, of which the p orbital along the axis of Vzz holds 1.22 electrons, and the two across it 1.09 each on average. These counts move charge from anions to cations, so they compare only between sites with like neighbours, and to about 0.03 electron. In our tests an imbalance of under 0.2 electron followed the gradient poorly. In a few test crystals an s electron was worth about −19 mm/s of shift, and a p electron +1.", "The remaining notes are on the crystal's structure and ground state.", "The crystal's relaxation began in space group Pmm2 with 8 atoms in the primitive cell, and ended within 0.03 Å of the higher symmetry of space group P4/mmm."]}, "run_times": {"this_property": ["r²SCAN single point with electric field gradients (8 atoms, 2,268 k-points): 21 s on 16 vCPUs (AMD EPYC).", "r²SCAN single point with electric field gradients (8 atoms, 1,078 k-points): 24 s on 4 vCPUs (AMD EPYC).", "r²SCAN single point (8 atoms, 500 k-points): 36 s on 4 vCPUs (AMD EPYC).", "Together these used 9.6 vCPU-minutes."]}}